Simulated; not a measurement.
{"formula": "AgZr4S8", "space_group": "F-43m", "property": "optical response and colour of a metal", "method": {"name": "r²SCAN", "program": "dft", "known_error": "In our tests on 21 metals, its reflectance near 633 nm missed the measured one by 4 percentage points in the median, but by 19 to 28 in copper, TiN and AuAl₂, and in an earlier test by 38 in VN."}, "notes": ["The spectrum is that of independent particles, without local fields or spin–orbit coupling. The free electrons' damping isn't calculated, but taken as 0.1 eV. The transitions between bands are smeared by 0.1 eV, and their lifetimes, which would smooth peaks and dips, are left out.", "A reflectance is a flat surface's at normal incidence, and the colour is that of its mirror reflection in daylight. They and ε are means over polarisations. The film is free-standing and has that mean ε, and the sunlight is AM1.5G. The sphere is far smaller than the wavelength, and a value for a range is a mean over photon energy.", "The lowest plasmon is taken as the first energy at which ε₁ rises through zero with an ε₂ under 2, or under 5 if that zero is sharp. The strongest peak of energy loss can lie far higher. Over 8 eV ε₁ often grazes zero, so the plasmon can be many eV wide, and another zero could have counted. Its energy hasn't been tested against measurement."], "values": {"unscreened_plasma_energy_of_free_electrons_eV": 2.06, "lowest_plasmon_eV": 18.85, "interband_onset_eV": 0.36, "reflectance_percent": {"450 nm": 35, "550 nm": 32, "633 nm": 27, "650 nm": 27}, "permittivity_at_633_nm": {"ε1": 9.7, "ε2": 1.8}, "interband_ε2": {"0.5 eV": 5.8, "0.75 eV": 1.6, "1 eV": 1.3, "1.25 eV": 1.6, "1.5 eV": 0.32, "2 eV": 1.8, "3 eV": 7.4, "5 eV": 7.4}, "colour_CIELAB": {"L*": 64, "a*": -8, "b*": -5, "C*": 9}, "sunlight_absorbed_by_an_opaque_piece_percent": 73, "daylight_through_a_10_nm_film_percent": 56, "absorption_of_a_small_sphere_in_water_um2_per_um3": {"400 to 700 nm": 8.9, "700 to 1350 nm": 2.0}, "mean_interband_ε2_from_800_to_2500_nm": 2.0}, "structure": {"cell": {"a": 10.634}, "sites": [["Ag", "4a", 0, 0, 0], ["Zr", "16e", 0.3779, 0.3779, 0.3779], ["S", "16e", 0.1341, 0.1341, 0.1341], ["S", "16e", 0.619, 0.619, 0.619]], "relaxed_in": "r²SCAN", "starting_structure": "a calculated one from the Alexandria database"}, "ground_state": {"method": "r²SCAN", "program": "dft", "energy_above_hull_meV_per_atom": 19, "magnetic_order": "none"}, "notes_on_the_results": {"notes": ["The mean ε₁ first rises through zero at 0.77 eV, but with an ε₂ of 2.3 that is too damped to count as a plasmon. With such a loss a zero counts only if its width is under a fifth of its energy, and this one's width is 0.16 eV, which depends on the assumed damping. The lowest zero that is sharp, or has little loss, is the plasmon at 18.85 eV.", "Up to 8 eV, the mean ε₂ of the transitions between bands has local peaks of 6.4 at 0.6 eV, 12 at 2.6 eV and 9.0 at 5.9 eV. It first reaches 1 at 0.36 eV. A clear window, in which it stays under 1 just above the plasmon, is looked for only where the plasmon lies under 5 eV.", "Between 0.5 and 5 eV, a small sphere of it in water absorbs with its most prominent peak at 0.71 eV, where its cross-section for each volume is 19 μm² per μm³ and ε is −2.1 + 3.4i. The sphere's plasmon needs ε₁ near −3.5 and a small ε₂.", "The remaining notes are on the crystal's structure and ground state.", "The ground state's Fermi level lies about 0.7 eV above a gap of about 0.8 eV, with 1 electron between them for every 13 atoms."]}, "run_times": {"this_property": ["r²SCAN single point with independent-particle optics (13 atoms, 6×6×6 k-mesh, 165 bands, k·p interpolation between the k-points): 32 s on 4 vCPUs (AMD EPYC)."]}}